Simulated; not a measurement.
{"formula": "V2NiPd3", "space_group": "Pmm2", "property": "electric field gradients and quadrupole couplings", "method": {"name": "r²SCAN", "program": "our DFT code", "known_error": "In our tests on 74 crystals, none a known magnet or with a U, 83 quadrupole couplings lay typically 10% from the measured ones, but small ones can be far off, and in four salts with nearly degenerate d orbitals Fe's Mössbauer splittings were mostly 1.6 to 3 times too large."}, "notes": ["The gradients are for atoms at rest. Vzz is the tensor's principal value of largest size. A coupling is the size of eQVzz/h, for the isotope's tabulated quadrupole moment Q (Stone, IAEA, INDC(NDS)-0833, 2021). A site's number counts its element's sites in the structure's order.", "The gradient at Ni is less sure than the known error says. In our repeats of gradients over 0.3 × 10²¹ V/m² that passed our other checks, our DFT code's and VASP's sizes differed by over a quarter at 17 of 48 sites of Ni and 12 of 44 of Ir, against 4% of all others.", "The gradients are those of the magnetic state, whose order, uneven filling of the orbitals or slight distortion can give a site a gradient or an asymmetry that the structure's symmetry forbids. Where it makes a site's atoms differ, the largest is given. An NQR line leaves out the hyperfine field of that order, which would split it.", "The remaining notes are on the crystal's structure and ground state.", "r²SCAN can give a metal moments that are too large, or that the real one lacks, and can choose the wrong order."], "caution": "Some of these results are doubtful; see the notes after them.", "structure": {"cell": {"a": 2.703, "b": 3.718, "c": 8.153}, "sites": [["V", "1a", 0, 0, 0], ["V", "1d", 0.5, 0.5, 0.4809], ["Ni", "1a", 0, 0, 0.3261], ["Pd", "1a", 0, 0, 0.6449], ["Pd", "1d", 0.5, 0.5, 0.1691], ["Pd", "1d", 0.5, 0.5, 0.8325]], "relaxed_in": "r²SCAN", "starting_structure": "a calculated one from the Open Quantum Materials Database"}, "values": {"sites": {"V1": {"Vzz_1e21_V_per_m2": 2.68, "asymmetry": 0.73, "Vzz_axis": "along c (along its bonds to Ni and Pd)", "isotope": "51V", "quadrupole_coupling_size_MHz": 3.37, "highest_NQR_line_MHz": 0.681}, "V2": {"Vzz_1e21_V_per_m2": 2.45, "asymmetry": 0.3, "Vzz_axis": "along c (towards a neighbouring Pd)", "isotope": "51V", "quadrupole_coupling_size_MHz": 3.09, "highest_NQR_line_MHz": 0.655}, "Ni": {"Vzz_1e21_V_per_m2": 1.37, "asymmetry": 0.04, "isotope": "61Ni", "quadrupole_coupling_size_MHz": 5.38, "highest_NQR_line_MHz": 2.69}, "Pd1": {"Vzz_1e21_V_per_m2": 6.12, "asymmetry": 0.1, "isotope": "105Pd", "quadrupole_coupling_size_MHz": 97.6, "highest_NQR_line_MHz": 29.2}, "Pd2": {"Vzz_1e21_V_per_m2": -4.39, "asymmetry": 0.09, "isotope": "105Pd", "quadrupole_coupling_size_MHz": 70.1, "highest_NQR_line_MHz": 21.0}, "Pd3": {"Vzz_1e21_V_per_m2": 5.35, "asymmetry": 0.27, "isotope": "105Pd", "quadrupole_coupling_size_MHz": 85.4, "highest_NQR_line_MHz": 25.2}}}, "ground_state": {"method": "r²SCAN", "program": "our DFT code", "energy_above_hull_meV_per_atom": 34, "magnetic_order": "antiferromagnetic"}, "notes_on_the_results": {"notes": ["By Löwdin's projections, V1's d orbitals hold 3.81 electrons, and dxy + dx²−y² − (dxz + dyz)/2 − dz² is +0.21, with z along the axis of Vzz; V2's d orbitals hold 3.84 electrons, and dxy + dx²−y² − (dxz + dyz)/2 − dz² is +0.21, with z along the axis of Vzz. These counts move charge from anions to cations, so they compare only between sites with like neighbours, and to about 0.03 electron. A positive imbalance makes Vzz more positive, but uneven p orbitals, which aren't counted, often outweigh it.", "The gradient at Pd1, Pd2 and Pd3 is what is left of large parts that cancel. In our repeats of gradients over 0.3 × 10²¹ V/m² that passed our other checks, our DFT code's and VASP's sizes differed by over a quarter at 3 of 36 sites of Pd and 12 of 55 of Pt.", "At Ni, Pd1, Pd2 and Pd3, a coarser mesh of k-points may change the gradient by up to a quarter, or by 0.04 × 10²¹ V/m² where it is small.", "The remaining notes are on the crystal's structure and ground state.", "In its magnetic order, a distortion strains the crystal by up to 0.3%, which is averaged out in the structure that is given."]}, "run_times": {"this_property": ["Our DFT code, r²SCAN single point with electric field gradients, 2 runs (12 atoms, spin-polarised): 82 s (528 k-points) and 2.7 min (1,120 k-points) on 16 vCPUs (AMD EPYC).", "Our DFT code, r²SCAN single point (12 atoms, 528 k-points, spin-polarised): 84 s on 16 vCPUs (AMD EPYC).", "Together these used 88 vCPU-minutes."]}}